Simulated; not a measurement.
{"formula": "KAs", "space_group": "P2_12_12_1", "property": "band gap", "method": {"name": "HSE06, without phonons or spin–orbit coupling, but for the values that name the coupling", "program": "dft", "known_error": "In our tests on 150 semiconductors to which it gave 1 to 4 eV, HSE06 missed the measured gap by 0.3 eV on average, and was up to about 1 eV too narrow in ionic ones."}, "values": {"band_gap_eV": 1.37, "gap_type": "direct", "valence_top_at": "Γ", "conduction_bottom_at": "Γ", "least_direct_gap_eV": 1.37, "band_gap_with_spin_orbit_eV": 1.36}, "structure": {"cell": {"a": 6.398, "b": 6.62, "c": 11.515}, "sites": [["K", "4a", 0.0962, 0.1072, 0.4172], ["K", "4a", 0.1714, 0.343, 0.7838], ["As", "4a", 0.0914, 0.5633, 0.5315], ["As", "4a", 0.1726, 0.1777, 0.1142]], "relaxed_in": "r²SCAN+rVV10", "starting_structure": "a measured one from the Crystallography Open Database"}, "ground_state": {"method": "r²SCAN+rVV10", "program": "dft", "energy_above_hull_meV_per_atom": 0, "band_gap_eV": 1.0, "magnetic_order": "none"}, "notes_on_the_results": {"notes": ["The gap with spin–orbit coupling is HSE06's, less the 0.01 eV that the coupling takes from the gap in r²SCAN on this structure."]}, "run_times": {"this_property": ["HSE06 single point with band energies (16 atoms, 32 k-points, bands at 1 k-point): 52 s on 32 vCPUs (Intel Xeon).", "r²SCAN single point, 2 runs (16 atoms): 14 s (18 k-points) and 24 s (90 k-points) on 4 vCPUs (AMD EPYC).", "r²SCAN single point with band energies (16 atoms, 18 k-points, bands at 57 k-points): 22 s on 16 vCPUs (AMD EPYC).", "r²SCAN single point with band energies (16 atoms, 18 k-points, bands at 4 k-points): 20 s on 4 vCPUs (AMD EPYC).", "r²SCAN+SOC single point with band energies (16 atoms, 18 k-points, with a search for the band edges over many further k-points): 2.0 min on 16 vCPUs (AMD EPYC).", "Together these used 69 vCPU-minutes.", "Of these, the runs added for a study of the band edges with spin–orbit coupling (methods run: r²SCAN, r²SCAN+SOC) used 41 vCPU-minutes.", "A calculation may also rest on runs that weren't added for it."]}}